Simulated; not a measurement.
{"formula": "La2VN3", "space_group": "C2/c", "property": "plasma frequency and Fermi velocity", "method": {"name": "r²SCAN", "program": "The DFT code and BoltzTraP2 26.3.1", "known_error": "In our tests on 28 metals, its plasma frequencies missed the measured ones by 13% in the median and were mostly too high, most of all in the magnets Fe and FeSn, at 1.7 and 2.6 times the measured."}, "notes": ["BoltzTraP2 interpolated the bands from 1234 irreducible k-points. The sums over the Fermi surface are at 300 K, without spin–orbit coupling. The plasma frequency is Drude's, unscreened. All electrons are taken to have one mean free path λ, which isn't calculated. Correlations that make electrons heavier are left out."], "caution": "The crystal's structure or ground state is in some doubt; see the notes after the results.", "values": {"plasma_frequency_eV": 1.57, "rms_fermi_velocity_1e5_m_per_s": 2.28, "resistivity_times_mean_free_path_1e-16_ohm_m2": 48.6, "lowest_plasma_frequency_eV": 0.98, "highest_plasma_frequency_eV": 1.83, "resistivity_times_mean_free_path_along_best_axis_1e-16_ohm_m2": 36.5, "resistivity_times_mean_free_path_along_worst_axis_1e-16_ohm_m2": 108}, "structure": {"cell": {"a": 5.434, "b": 11.089, "c": 12.153, "beta": 93.89}, "sites": [["La", "8f", 0.2246, 0.1992, 0.3504], ["La", "8f", 0.2363, 0.1101, 0.9257], ["V", "8f", 0.2116, 0.4997, 0.3266], ["N", "4e", 0, 0.3742, 0.25], ["N", "4e", 0, 0.9979, 0.25], ["N", "8f", 0.1989, 0.3361, 0.8702], ["N", "8f", 0.2421, 0.09, 0.5463]], "relaxed_in": "r²SCAN", "starting_structure": "a calculated one from the Alexandria database"}, "ground_state": {"method": "r²SCAN", "program": "dft", "energy_above_hull_meV_per_atom": 0, "magnetic_order": "none"}, "notes_on_the_results": {"notes": ["The plasma frequency is 1.83 eV along a, 1.76 along b and 0.98 normal to the ab plane, with a root mean square of 1.57. On their own k-mesh, these sums have 0.28 states per eV and atom at the Fermi level.", "The resistivity times λ is 36.5 × 10⁻¹⁶ Ω m² along a, 39.9 along b and 108 normal to the ab plane, with a harmonic mean of 48.6.", "The remaining notes are on the crystal's structure and ground state.", "The crystal's relaxation began in space group Cmce with 24 atoms in the primitive cell, and didn't keep that symmetry.", "Learned potentials relaxed some other structures of this formula and put them higher, and DFT didn't calculate them, so one may still be lower."]}, "run_times": {"this_property": ["r²SCAN single point with band energies, 2 runs (24 atoms, 147 k-points): 2.2 min (bands at 72 k-points) and 2.4 min (bands at 167 k-points) on 4 vCPUs (Intel Xeon).", "r²SCAN single point with band energies, 6 runs (24 atoms, 147 k-points): from 48 s (bands at 320 k-points) to 5.3 min (bands at 617 k-points) on 16 vCPUs, summing to 13 min.", "BoltzTraP2, band interpolation and Boltzmann transport, 4 runs (24 atoms): from 4 s (7 bands, 72 irreducible k-points) to 11 s (8 bands, 1,234 irreducible k-points) on 4 vCPUs (AMD EPYC), summing to 23 s.", "Together these used 3.8 vCPU-hours."]}}